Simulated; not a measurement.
{"formula": "Co3(PO4)2", "space_group": "P2_1/c", "property": "relaxed structure and formation energy", "method": {"name": "r²SCAN+U (U = 2.3 eV on Co)", "program": "dft", "known_error": "On oxides and halides with a U in our tests, it missed measured formation enthalpies by 0.03 eV per atom and volumes by 1% on average. Its competing phases and elements may have used any of our builds. Put on one zero, their energies agreed within 0.13 meV per atom in nine of ten, but about one magnetic run in fifty ended in another state."}, "notes": ["A learned potential took the relaxation's first steps, and DFT finished it. No distortion of lower symmetry was looked for, except any that an order of spins or orbitals brings, so the crystal may be unstable against one.", "The hull is built from a list of measured and predicted phases of these elements, in the same method. Most of those were relaxed by a learned potential and then loosely by DFT, which in a few left the potential's cell as it was.", "The energies of the metals with a U, and of O₂, F₂ and Cl₂, each have a shift that is fitted to measured formation enthalpies.", "A label such as Co1 counts that element's sites, in the structure's order.", "The formation energy is relative to Co's fitted energy, black P (measured enthalpies usually start from red P or else from white P, which lies higher) and O₂'s fitted energy.", "The relaxed crystal is itself among the listed phases, one from the Materials Project.", "In our tests on oxides, the gap in r²SCAN with a U missed measured ones by 0.5 eV on average, and was about as often too wide as too narrow.", "r²SCAN+U can choose the wrong magnetic order, or give one to a crystal that really has none."], "caution": "Some of these results are doubtful; see the notes after them.", "structure": {"cell": {"a": 5.942, "b": 4.758, "c": 10.297, "beta": 91.35}, "sites": [["Co", "2a", 0, 0, 0], ["Co", "4e", 0.2636, 0.0166, 0.7253], ["P", "4e", 0.2428, 0.5718, 0.9034], ["O", "4e", 0.0302, 0.7237, 0.8403], ["O", "4e", 0.2251, 0.2509, 0.8974], ["O", "4e", 0.25, 0.6854, 0.043], ["O", "4e", 0.4354, 0.6833, 0.8204]], "relaxed_in": "r²SCAN+U (U = 2.3 eV on Co)", "before_relaxation": {"source": "a calculated one from the Materials Project", "space_group": "P2_1/c", "cell": {"a": 5.903, "b": 4.734, "c": 10.237, "beta": 91.47}, "sites": [["Co", "2a", 0, 0, 0], ["Co", "4e", 0.2642, 0.0167, 0.7257], ["P", "4e", 0.243, 0.5715, 0.9035], ["O", "4e", 0.029, 0.7223, 0.8399], ["O", "4e", 0.2264, 0.2494, 0.8982], ["O", "4e", 0.2505, 0.6865, 0.0436], ["O", "4e", 0.4361, 0.6837, 0.8201]]}}, "values": {"formation_energy_eV_per_atom": -2.036, "energy_above_hull_meV_per_atom": 5, "band_gap_eV": 3.35, "gap_is_direct": false, "least_direct_gap_eV": 3.44, "density_g_per_cm3": 4.18, "volume_Å3_per_atom": 11.19, "magnetic_order": "ferrimagnetic", "kind_of_order_is_decided_in_this_method": false, "net_moment_μB_per_formula_unit": 3.0, "dimensions_of_bonding": 3, "is_polar": false, "nearest_neighbours_Å": {"P–O": 1.53, "Co–O": 2.02}, "neighbours": {"Co1 and Co2": "6 O at 2.02 to 2.31 Å", "P": "4 O (1 at 1.53, 2 at 1.54 and 1 at 1.58 Å)", "O1": "1 P at 1.58 Å and 3 Co (1 at 2.10, 1 at 2.12 and 1 at 2.31 Å)", "O2, O3 and O4": "1 P at 1.53 to 1.54 Å and 2 Co at 2.02 to 2.15 Å"}, "shortest_distances_of_other_pairs_Å": {"Co–Co": 3.27}, "lowest_mixture_of_other_formulas": [{"formula": "Co2P2O7", "space_group": "P2_1/c", "share_of_atoms": 0.846, "formation_energy_eV_per_atom": -2.133, "structure_is_from": "the Materials Project"}, {"formula": "CoO", "space_group": "P6_3mc", "share_of_atoms": 0.154, "formation_energy_eV_per_atom": -1.233, "structure_is_from": "the Materials Project"}], "energy_above_that_mixture_meV_per_atom": -41}, "measured": ["Measured: density 3.8 g/cm³ (monoclinic).", "Measured: volume 12.29 Å³/atom (diffraction).", "Measured: volume 11.17 Å³/atom (diffraction)."], "notes_on_the_results": {"notes": ["Through its 6 O, Co1 shares edges with 2 Co and 2 P, and corners with 4 Co (Co–O–Co 117 to 121°) and 2 P. Through its 6 O, Co2 shares edges with 1 Co and 1 P, and corners with 6 Co (Co–O–Co 117 to 128°) and 4 P. Through its 4 O, P shares edges with 2 Co, and corners with 5 Co.", "The crystal lies 5 meV per atom above another structure of this formula, a measured one (COD 1536087) in space group P2_1/c too but with its atoms arranged differently. That structure has a formation energy of −2.041 eV per atom and 12.3 Å³ per atom, and is listed with 26 atoms in its primitive cell. On its own mesh of k-points, that structure's gap is 3.6 eV in r²SCAN+U (a full calculation may find another magnetic order, and a gap that differs by about 1 eV).", "The CoO in the mixture lies 4 meV per atom below its usual form, which is in space group Fm-3m (COD 1533087).", "The magnetic order is undecided, since the lowest states are too close to rank with confidence.", "The gap depends on the order: in r²SCAN+U and on the same k-points, another state, with opposed spins and no net moment, has a gap that is 0.09 eV wider.", "Occupations of the d shells' natural orbitals, out of 1 for each spin, with U = 2.3 eV on Co: Co1, majority 1.00 × 4, 0.99 and minority 1.00, 0.99, 0.12, 0.11, 0.03; Co2, majority 1.00 × 3, 0.99 × 2 and minority 1.00, 0.99, 0.10, 0.09, 0.04.", "The electrons with a U may settle in several states, and this is the lowest that a search found in this cell.", "The band gap runs from the top of the valence bands at a point near k = (0, 0.22, 0) in the majority spin to the bottom of the conduction bands at Γ in the other. At their nearest, the two edges' k-points lie 0.29 Å⁻¹ apart. The least direct gap within one spin lies at the zone-boundary point k = (0, 0.5, 0). Here k is in the reciprocal axes of the conventional cell."]}, "run_times": {"relaxation_and_ground_state": ["The learned potential PET-OMat, first guess at the structure, which DFT may not use (26 atoms): 10 s on 4 vCPUs (Intel Xeon).", "r²SCAN+U single point, 26 runs (spin-polarised): from 12 s (26 atoms, 36 k-points) to 92 s (26 atoms, 128 k-points) on 16 vCPUs (AMD EPYC), summing to 10 min.", "r²SCAN+U single point, 5 runs (26 atoms, light settings): from 16 s (36 k-points) to 32 s (32 k-points, spin-polarised) on 4 vCPUs (AMD EPYC), summing to 2.1 min.", "r²SCAN+U search for the lowest filling of the orbitals, 2 runs (26 atoms, spin-polarised, light settings): 43 s (8 k-points) and 2.7 min (12 k-points) on 4 vCPUs (AMD EPYC).", "r²SCAN+U relaxation (26 atoms, 36 k-points, spin-polarised, 7 steps): 21 s on 16 vCPUs (AMD EPYC).", "r²SCAN+U single point with band energies, 2 runs (26 atoms, 128 k-points, spin-polarised): 52 s (bands at 19 k-points) and 86 s (bands at 93 k-points) on 16 vCPUs (AMD EPYC).", "Together these used 3.8 vCPU-hours."]}}